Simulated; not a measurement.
{"formula": "C24H12Br2F8N6O2", "space_group": "P-1", "property": "electric field gradients and quadrupole couplings", "method": {"name": "r²SCAN+rVV10", "program": "dft", "known_error": "In our tests on 74 crystals, 83 quadrupole couplings of various elements lay typically 10% from the measured ones, and within 25% four times in five, though small ones can be far off."}, "notes": ["The gradients are for atoms at rest. Vzz is the tensor's principal value of largest size. A coupling is the size of eQVzz/h, for the isotope's tabulated quadrupole moment Q (Stone, IAEA, INDC(NDS)-0833, 2021). A site's number counts its element's sites in the structure's order.", "Our tests had no ²H, and no ¹⁴N in a molecule. Where water or a CH₃, NH₃ or NH₄ group turns, a measured coupling is an average, and can be far smaller.", "The remaining notes are on the crystal's structure and ground state.", "In a crystal of molecules, the gap in r²SCAN+rVV10 was typically 35 to 45% narrower than by G₀W₀ in our tests."], "values": {"sites": {"C1": {"Vzz_1e21_V_per_m2": 3.86, "asymmetry": 0.11}, "C2": {"Vzz_1e21_V_per_m2": 2.99, "asymmetry": 0.05}, "C3": {"Vzz_1e21_V_per_m2": -2.39, "asymmetry": 0.62}, "C4": {"Vzz_1e21_V_per_m2": 3.92, "asymmetry": 0.54}, "C5": {"Vzz_1e21_V_per_m2": 4.27, "asymmetry": 0.56}, "C6": {"Vzz_1e21_V_per_m2": 3.32, "asymmetry": 0.66}, "C7": {"Vzz_1e21_V_per_m2": 3.35, "asymmetry": 0.55}, "C8": {"Vzz_1e21_V_per_m2": 2.38, "asymmetry": 0.68}, "C9": {"Vzz_1e21_V_per_m2": 1.25, "asymmetry": 0.13}, "C10": {"Vzz_1e21_V_per_m2": 1.53, "asymmetry": 0.42}, "C11": {"Vzz_1e21_V_per_m2": 4.1, "asymmetry": 0.52}, "C12": {"Vzz_1e21_V_per_m2": 4.08, "asymmetry": 0.56}, "H1": {"Vzz_1e21_V_per_m2": 2.87, "asymmetry": 0.06, "isotope": "2H", "quadrupole_coupling_size_MHz": 0.198, "highest_NQR_line_MHz": 0.152}, "H2": {"Vzz_1e21_V_per_m2": 2.84, "asymmetry": 0.03, "isotope": "2H", "quadrupole_coupling_size_MHz": 0.196, "highest_NQR_line_MHz": 0.149}, "H3": {"Vzz_1e21_V_per_m2": 2.71, "asymmetry": 0.08, "isotope": "2H", "quadrupole_coupling_size_MHz": 0.187, "highest_NQR_line_MHz": 0.144}, "H4": {"Vzz_1e21_V_per_m2": 2.76, "asymmetry": 0.06, "isotope": "2H", "quadrupole_coupling_size_MHz": 0.191, "highest_NQR_line_MHz": 0.146}, "H5": {"Vzz_1e21_V_per_m2": 2.78, "asymmetry": 0.07, "isotope": "2H", "quadrupole_coupling_size_MHz": 0.192, "highest_NQR_line_MHz": 0.147}, "H6": {"Vzz_1e21_V_per_m2": 2.06, "asymmetry": 0.28, "isotope": "2H", "quadrupole_coupling_size_MHz": 0.142, "highest_NQR_line_MHz": 0.117}, "O": {"Vzz_1e21_V_per_m2": 19.5, "asymmetry": 0.45, "isotope": "17O", "quadrupole_coupling_size_MHz": 12.1, "highest_NQR_line_MHz": 3.49}, "N1": {"Vzz_1e21_V_per_m2": -10.8, "asymmetry": 0.33, "isotope": "14N", "quadrupole_coupling_size_MHz": 5.34, "highest_NQR_line_MHz": 4.45}, "N2": {"Vzz_1e21_V_per_m2": -8.48, "asymmetry": 0.26, "isotope": "14N", "quadrupole_coupling_size_MHz": 4.19, "highest_NQR_line_MHz": 3.41}, "N3": {"Vzz_1e21_V_per_m2": -12.0, "asymmetry": 0.37, "isotope": "14N", "quadrupole_coupling_size_MHz": 5.95, "highest_NQR_line_MHz": 5.01}, "Br": {"Vzz_1e21_V_per_m2": 85.1, "asymmetry": 0.12, "Vzz_axis": "towards a neighbouring C", "isotope": "79Br", "quadrupole_coupling_size_MHz": 635, "highest_NQR_line_MHz": 318}, "F1": {"Vzz_1e21_V_per_m2": 28.6, "asymmetry": 0.16}, "F2": {"Vzz_1e21_V_per_m2": 28.3, "asymmetry": 0.14}, "F3": {"Vzz_1e21_V_per_m2": 28.6, "asymmetry": 0.21}, "F4": {"Vzz_1e21_V_per_m2": 28.4, "asymmetry": 0.15}}}, "structure": {"cell": {"a": 8.203, "b": 8.2, "c": 9.772, "alpha": 104.92, "beta": 102.56, "gamma": 101.01}, "sites": [["C", "2i", 0.0118, 0.2703, 0.2056], ["C", "2i", 0.0718, 0.4018, 0.3398], ["C", "2i", 0.0907, 0.1325, 0.1852], ["C", "2i", 0.1876, 0.1781, 0.7614], ["C", "2i", 0.197, 0.3116, 0.8852], ["C", "2i", 0.2091, 0.3936, 0.4479], ["C", "2i", 0.2237, 0.1319, 0.3013], ["C", "2i", 0.3127, 0.0854, 0.7633], ["C", "2i", 0.3302, 0.3622, 0.0165], ["C", "2i", 0.3324, 0.5068, 0.1393], ["C", "2i", 0.4475, 0.135, 0.8917], ["C", "2i", 0.456, 0.2687, 0.0149], ["H", "2i", 0.0159, 0.512, 0.3608], ["H", "2i", 0.094, 0.7287, 0.8823], ["H", "2i", 0.231, 0.5746, 0.1242], ["H", "2i", 0.2633, 0.496, 0.5535], ["H", "2i", 0.284, 0.0243, 0.2889], ["H", "2i", 0.4605, 0.2766, 0.5526], ["O", "2i", 0.4317, 0.6964, 0.3621], ["N", "2i", 0.0471, 0.9898, 0.0556], ["N", "2i", 0.2834, 0.2611, 0.4288], ["N", "2i", 0.4515, 0.5558, 0.2622], ["Br", "2i", 0.3065, 0.9067, 0.5976], ["F", "2i", 0.0561, 0.1397, 0.6412], ["F", "2i", 0.0716, 0.3954, 0.8771], ["F", "2i", 0.4071, 0.6917, 0.8684], ["F", "2i", 0.4238, 0.943, 0.102]], "relaxed_in": "r²SCAN+rVV10", "starting_structure": "a measured one from the Crystallography Open Database"}, "ground_state": {"method": "r²SCAN+rVV10", "program": "dft", "energy_above_hull_meV_per_atom": 413, "magnetic_order": "none"}, "notes_on_the_results": {"notes": ["By Löwdin's projections, Br's p orbital along the axis of Vzz holds 1.13 electrons, and the two across it 1.93 each on average. These counts move charge from anions to cations, so they compare only between sites with like neighbours, and to about 0.03 electron. In our tests such counts followed large changes of a gradient, but not always those of about 10%."]}, "run_times": {"this_property": ["r²SCAN+rVV10 single point with electric field gradients (54 atoms, 80 k-points): 44 s on 16 vCPUs (AMD EPYC).", "r²SCAN+rVV10 single point (54 atoms, 80 k-points): 69 s on 16 vCPUs (Intel Xeon).", "Together these used 30 vCPU-minutes."]}}